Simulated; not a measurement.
{"formula": "Ti2OF5", "space_group": "I4/mmm", "property": "surface energy and work function", "of": {"face": "(1 0 1)", "termination": "half a plane of F, with Ti at 1.18 Å beneath it as cut"}, "method": {"name": "r²SCAN on a slab", "program": "dft", "known_error": "In our r²SCAN tests on four faces of Fe and Ni, work functions were 0.25 to 1.0 eV too low, and Fe's mean surface energy matched measurement; other magnets' are untested."}, "notes": ["The slab was started in the crystal's magnetic order, and no other was tried at the face.", "The surface stress is rough: in our test on one face of a metal, it went from 0.8 to 1.9 N/m with the mesh and the thickness.", "The moments are sizes, for each element's outermost atoms, however deep those lie. Each is within a sphere whose radius is about 0.4 of its atom's shortest bond, so a change in that bond at the face changes the value by that alone.", "The cut leaves half of one plane on each side, and a face that ends in a whole plane can have very different values.", "The cut breaks 11.6 Ti–F (1.95 to 2.00 Å) bonds per nm², for the two new faces together.", "The slab's atoms weren't shaken in DFT, so any distortion that orders the orbitals at the face may have been missed. In our tests with a U on six faces whose ions have a choice of orbitals, shaking lowered two surface energies, by 12 and 23%.", "The slab is bare and stoichiometric. A learned potential (PET-OMat) chose its cut and starting positions, from which r²SCAN relaxed it. A reconstruction may have been missed, and no other thickness was tried.", "The remaining notes are on the crystal's structure and ground state.", "Without a U, r²SCAN can turn an insulating oxide or halide with moments into a metal.", "r²SCAN can give a metal moments that are too large, or that the real one lacks, and can choose the wrong order."], "caution": "Some of these results are doubtful; see the notes after them.", "values": {"surface_energy_J_per_m2": 0.65, "work_function_eV": 5.58, "tensile_surface_stress_averaged_over_directions_N_per_m": 0.0, "outer_atoms_move_out_from_slab_middle_A": {"F": {"least": -0.62, "greatest": 0.26}}, "moment_within_spheres_of_topmost_atoms_μB": {"Ti": 0.06}, "their_moment_within_spheres_in_the_crystal_μB": {"Ti": 0.36}}, "structure": {"cell": {"a": 5.507, "c": 7.593}, "sites": [["Ti", "4e", 0, 0, 0.236], ["O", "2a", 0, 0, 0], ["F", "2b", 0, 0, 0.5], ["F", "8f", 0.25, 0.25, 0.25]], "relaxed_in": "r²SCAN", "starting_structure": "a calculated one, made by putting other elements into a structure from the Materials Project or the Crystallography Open Database and relaxing it with the learned potential PET-OMat", "slab": {"atoms": 48, "thickness_A": 13.4, "surface_cell": {"a": 5.51, "b": 9.38, "gamma": 90.0}}}, "ground_state": {"method": "r²SCAN", "program": "dft", "energy_above_hull_meV_per_atom": 2, "magnetic_order": "ferromagnetic"}, "notes_on_the_results": {"notes": ["Relaxing moves F atoms by up to 1.7 Å, so the values are of a face that has rearranged, and may no longer end as it was cut.", "In r²SCAN+U (U = 1.4 eV on Ti) the crystal is a metal. Here it's relaxed and cut without the U, which our slabs keep only for closed shells, or for magnets with a clear gap. The slab's d or f electrons may still have settled in other orbitals than the crystal's, which isn't checked directly.", "The remaining notes are on the crystal's structure and ground state.", "The crystal's relaxation began in space group Imm2 with 8 atoms in the primitive cell, and ended within 0.03 Å of the higher symmetry of space group I4/mmm."]}, "run_times": {"this_property": ["The learned potential PET-OMat, first guess at the structure, which DFT may not use (8 atoms): 8 s on 4 vCPUs (AMD EPYC).", "The learned potential PET-OMat, screening and relaxations of candidate slabs, 3 runs (at most 96 atoms): from 54 s (1 face) to 9.2 min (12 faces) on 16 vCPUs (AMD EPYC), summing to 13 min.", "r²SCAN relaxation in a fixed cell, 4 runs (spin-polarised, cell with vacuum): from 95 s (48 atoms, 25 k-points, 5 steps) to 9.1 min (48 atoms, 28 k-points, 12 steps) on 16 vCPUs (AMD EPYC), summing to 17 min.", "r²SCAN single point, 7 runs (spin-polarised): from 72 s (8 atoms, 1,680 k-points) to 4.5 min (48 atoms, 60 k-points, cell with vacuum) on 16 vCPUs (AMD EPYC), summing to 19 min.", "Together these used 13 vCPU-hours.", "These runs were for 4 cuts of its faces together."]}}